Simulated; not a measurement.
{"formula": "Ti3Se5", "space_group": "P-1", "property": "relaxed structure and formation energy", "method": {"name": "r²SCAN", "program": "dft", "known_error": "On compounds other than oxides and halides in our tests, it missed measured formation enthalpies by 0.06 eV per atom and volumes by 1.6% on average. Its competing phases and elements may have used any of our builds. Put on one zero, their energies agreed within 0.13 meV per atom in nine of ten, but about one magnetic run in fifty ended in another state."}, "notes": ["A learned potential took the relaxation's first steps, and DFT finished it. No distortion of lower symmetry was looked for, except any that an order of spins or orbitals brings, so the crystal may be unstable against one.", "The hull is built from a list of measured and predicted phases of these elements, in the same method. Most of those were relaxed by a learned potential and then loosely by DFT, which in a few left the potential's cell as it was.", "In our tests the cohesive energies of 22 transition metals missed by 0.4 eV per atom on average, and a compound carries its elements' errors in proportion.", "The states at the Fermi level are averaged over about 0.1 eV.", "A label such as Ti1 counts that element's sites, in the structure's order.", "The formation energy is relative to ω-Ti (lower in r²SCAN than its usual form) and trigonal Se.", "Our list of phases has no other structure of this formula, so none was compared.", "Without a U, r²SCAN can turn an insulating sulfide or selenide with moments into a metal, as r²SCAN did GaV₄S₈ in our tests, though most such metals had no gap in HSE06 either."], "caution": "Some of these results are doubtful; see the notes after them.", "structure": {"cell": {"a": 6.26, "b": 7.045, "c": 8.654, "alpha": 106.42, "beta": 110.83, "gamma": 90.41}, "sites": [["Ti", "1a", 0, 0, 0], ["Ti", "1e", 0.5, 0.5, 0], ["Ti", "2i", 0.0929, 0.7116, 0.2025], ["Ti", "2i", 0.3187, 0.1078, 0.6038], ["Se", "2i", 0.0194, 0.9416, 0.6966], ["Se", "2i", 0.1864, 0.4451, 0.7012], ["Se", "2i", 0.2191, 0.3519, 0.107], ["Se", "2i", 0.3832, 0.852, 0.0951], ["Se", "2i", 0.4107, 0.7501, 0.4985]], "relaxed_in": "r²SCAN", "before_relaxation": {"source": "a guess, made by putting other elements into another crystal's structure, and relaxing or resizing it with learned potentials", "space_group": "P-1", "cell": {"a": 6.232, "b": 7.049, "c": 8.675, "alpha": 106.47, "beta": 110.83, "gamma": 90.21}, "sites": [["Ti", "1a", 0, 0, 0], ["Ti", "1e", 0.5, 0.5, 0], ["Ti", "2i", 0.0888, 0.7105, 0.1966], ["Ti", "2i", 0.3145, 0.1032, 0.5986], ["Se", "2i", 0.0205, 0.9399, 0.6968], ["Se", "2i", 0.1891, 0.444, 0.7029], ["Se", "2i", 0.2206, 0.3519, 0.1088], ["Se", "2i", 0.3842, 0.8528, 0.0957], ["Se", "2i", 0.4093, 0.7501, 0.4967]]}}, "values": {"formation_energy_eV_per_atom": -1.336, "energy_above_hull_meV_per_atom": 6, "cohesive_energy_eV_per_atom": 4.67, "band_gap_eV": 0.0, "states_at_fermi_level_per_eV_per_atom": 0.46, "unenhanced_sommerfeld_coefficient_mJ_per_K2_per_mol_of_atoms": 1.09, "density_g_per_cm3": 5.26, "volume_Å3_per_atom": 21.23, "magnetic_order": "ferromagnetic", "kind_of_order_is_decided_in_this_method": false, "net_moment_μB_per_formula_unit": 0.77, "dimensions_of_bonding": 3, "is_polar": false, "nearest_neighbours_Å": {"Ti–Se": 2.49}, "neighbours": {"Ti1": "6 Se (4 at 2.58 and 2 at 2.59 Å) and 2 Ti at 2.97 Å [TiSe₆ octahedron]", "Ti2 and Ti4": "6 Se at 2.49 to 2.66 Å [TiSe₆ octahedron, angles 85 to 95°]", "Ti3": "6 Se at 2.55 to 2.65 Å and 1 Ti at 2.97 Å [TiSe₆ octahedron, angles 85 to 93°]", "Se1 and Se3": "4 Ti at 2.55 to 2.66 Å", "Se2 and Se5": "3 Ti at 2.49 to 2.57 Å", "Se4": "4 Ti (1 at 2.54, 2 at 2.58 and 1 at 2.62 Å)"}, "lowest_mixture_of_other_formulas": [{"formula": "Ti5Se8", "space_group": "C2/m", "share_of_atoms": 0.711, "formation_energy_eV_per_atom": -1.353, "structure_is_by_analogy": true}, {"formula": "Ti13Se24", "space_group": "P-1", "share_of_atoms": 0.289, "formation_energy_eV_per_atom": -1.317, "structure_is_by_analogy": true}], "energy_above_that_mixture_meV_per_atom": 6}, "notes_on_the_results": {"notes": ["Through its 6 Se, each Ti shares faces with 0 to 2 Ti, edges with 0 to 6 Ti, and corners with 1 to 12 Ti (Ti–Se–Ti 129 to 133°).", "The relaxed crystal is itself among the listed phases, one built by analogy with a form of CoTi₅Se₁₀.", "The magnetic order is undecided, since the lowest states are too close to rank with confidence. DFT often gives a metal weak moments that the real one lacks, so this one's may not be real."]}, "run_times": {"relaxation_and_ground_state": ["The learned potential PET-MAD, first guess at the structure, which DFT may not use (16 atoms): 13 s on 4 vCPUs (AMD EPYC).", "r²SCAN single point, 27 runs: from 15 s (16 atoms, 180 k-points, light settings) to 2.4 min (32 atoms, 90 k-points, spin-polarised, light settings) on 16 vCPUs, summing to 31 min.", "r²SCAN relaxation (16 atoms, 120 k-points, spin-polarised, 6 steps): 66 s on 16 vCPUs (AMD EPYC).", "r²SCAN single point (32 atoms, 100 k-points, spin-polarised, light settings): 9.1 min on 16 vCPUs (AMD EPYC).", "r²SCAN single point with band energies (16 atoms, 288 k-points, bands at 364 k-points, spin-polarised): 2.5 min on 16 vCPUs (AMD EPYC).", "Together these used 12 vCPU-hours."]}}